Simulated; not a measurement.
{"material": "Hf0.5Zr0.5O2 with Pb on 3.12% of the cation sites and compensating vacancies on 1.56% of the O sites, stress-free", "series": ["Hf0.5Zr0.5O2 with 1 X on cation sites and 1 anion vacancy, in a cell of 32 formula units, stress-free: the element X changes", "Fluorite oxides with 1 Pb on cation sites and 1 anion vacancy, in a cell of 32 formula units, stress-free: the host changes", "Hf0.5Zr0.5O2 with n Pb on cation sites and n anion vacancies, in a cell of 32 formula units, stress-free: the number n changes"], "method": "Plane-wave PAW DFT in our DFT code, with static nuclei, in a neutral periodic cell of 32 formula units, Zr16Hf15PbO63. Structures were searched with the learned potential PET-MAD, which also proposed the steps, and relaxed on r²SCAN+rVV10's forces at the k-point (¼, ¼, ¼). Values in r²SCAN, PBEsol and LDA are each relaxed again in that functional, on its own lattice, and HSE06's are single points on the r²SCAN+rVV10 structures. Energies, gaps and charges are taken on four k-points that include Γ, after a search for lower electronic states, which also tries spin in the main method, and in the others if the gap is narrow. A gap is between the last filled and the first empty level there, a defect's included. The smooth cutoff is centred at 570 eV, or 510 eV in HSE06. The cell's edges are free and its angles held. The polar phase's long axis is a, its polar and spacer layers alternate along b, and its polar axis is c. Space groups are those of the pure oxides. The starting state was tested for a plateau by relaxing its atoms further, towards 0.001 eV/Å, and then its cell if they moved, and any fall of over 0.5 meV per formula unit was kept. The reversed states and any minimum on a route weren't tested so. The cations are in one fixed quasi-random arrangement. Coordinations are Hoppe's effective ones, with their weighted bond lengths. The dopants' and vacancies' sites aren't searched again in the reversed state, so it can differ in energy. Uniform reversal is a climbing elastic band on which the rows of anions along c are held in step, as is the ions' net shift along a and b. The atoms are otherwise free. A barrier is its top over the starting state. That top wasn't tested for a second unstable direction, so a lower way may lie beside it. The polarisation is half the charge that a reversal moves along c, by Berry phases. Those phases, and the images' and the reversed state's energies, are at (¼, ¼, ¼). The steepest slope is the field along c at which the band's own path would run downhill throughout. Nothing is relaxed in a field, so it only estimates the intrinsic coercive field. Real films switch by nuclei and moving walls, at lower fields. The free path holds no atoms, and its barrier depends on the cell's size. It was searched with PET-MAD, on which its way between the saddles rests. The other methods have only the saddle that is highest in the main one.", "known_errors": ["The checks against measurements give mean differences, for r²SCAN+rVV10 unless another method is named. Our marks were set beforehand. A value's is in brackets, and changes between compositions or stresses have to be within 50% of their size, with 80% going the right way.", "The polarisation by the tetragonal route, against spontaneous ones inferred from Y-doped HfO2 films: 12% off on 3 values (mark 20%). This met our marks.", "That polarisation, against √3 times the remanent one of (111) HfO2 films with Ce, Y or Zr: 2.1 times as large on 5 values (mark 20%); the changes are 46% off; 2 of 2 go the right way. This missed our marks. A remanent value counts only the part of a film that is polar and switches.", "The steepest slope of a uniform reversal's energy against its polarisation, on the route where it's least, against the coercive fields along c of (111) HfO2 films with Ce, Y or Zr: 7.7 times as large on 5 values (mark 50%). This missed our marks. Films switch by nuclei and moving walls.", "Barriers have no measured values. Other dopants weren't checked, nor the effects of vacancies or strain.", "VASP's r²SCAN+rVV10 differs by 4% on 22 barriers (of 74 meV per formula unit on average).", "In undoped crystals, on 24 barriers (of 106 meV per formula unit on average), the differences from the RPA are 5% for r²SCAN+rVV10, 7% for r²SCAN, 5% for PBEsol, 9% for LDA and 12% for HSE06.", "The free path is searched twice, the second time harder, and the lower sound one is kept. ", "Our DFT code warns that the Berry phases' mesh is coarse, but 2×2×4 k-points changed 15 polarisations by 0.3% at most.", "Another quasi-random arrangement of the dopants changed 48 uniform barriers by 11% on average, and 37 meV per formula unit at most."], "doubts": ["Some of these results are doubtful; see the notes after them."], "starting_state": {"r²SCAN+rVV10": {"a_b_c_A": [5.267, 5.036, 5.081], "volume_per_cation_site_A3": 33.69, "by_element": {"Pb": {"coordination": 6.0, "bond_A": 2.423, "bader_charge_e": 1.36}, "Hf": {"coordination": 6.7, "bond_A": 2.129, "bader_charge_e": 2.73}, "Zr": {"coordination": 6.7, "bond_A": 2.144, "bader_charge_e": 2.69}, "O": {"coordination": 3.4, "bond_A": 2.137, "bader_charge_e": -1.35}}, "mean_anion_shifts_from_fluorite_A": {"tetragonal_along_a": 0.354, "polar_along_c": 0.285, "antipolar_along_c": 0.285}}, "gap_eV": {"r²SCAN+rVV10": 3.5, "HSE06": 4.26}}, "uniform_reversal": {"by the tetragonal structure": {"motion": "The threefold oxygens go back through their fluorite sites, and the same layers end polar.", "barrier_meV_per_formula_unit": {"r²SCAN+rVV10": 62.9, "r²SCAN": 64.1, "PBEsol": 62.2, "LDA": 57.1, "HSE06": 58.5}, "polarisation_uC_per_cm2": {"r²SCAN+rVV10": 48.4, "r²SCAN": 46.5, "PBEsol": 49.1, "LDA": 51.2}, "steepest_slope_as_a_field_there_and_back_MV_per_cm": {"r²SCAN+rVV10": [12.4, 6.7], "r²SCAN": [11.8, 7.6], "PBEsol": [11.9, 7.8], "LDA": [11.7, 6.5]}, "reversed_state's_energy_meV_per_formula_unit": {"r²SCAN+rVV10": 42.8, "r²SCAN": 40.8, "PBEsol": 38.3, "LDA": 39.4}, "r²SCAN+rVV10": {"tetragonal_minimum": "yes", "anions'_mean_travel_against_the_cations_A": 0.523, "effective_charge_of_an_anion_over_that_travel_e": -1.98, "images": {"charge_switched_uC_per_cm2": [0.0, 6.2, 12.2, 18.7, 25.8, 33.0, 43.4, 56.1, 66.1, 73.9, 83.4, 90.3, 96.8], "energy_meV_per_formula_unit": [0.0, 6.1, 20.5, 36.3, 46.9, 49.3, 47.3, 51.2, 59.2, 62.8, 57.3, 47.8, 42.8], "largest_force_left_eV_per_A": 0.03}}, "top": {"r²SCAN+rVV10": {"a_b_c_A": [5.236, 5.081, 5.085], "volume_per_cation_site_A3": 33.83, "by_element": {"Pb": {"coordination": 5.7, "bond_A": 2.394, "bader_charge_e": 1.35}, "Hf": {"coordination": 6.3, "bond_A": 2.121, "bader_charge_e": 2.73}, "Zr": {"coordination": 6.3, "bond_A": 2.138, "bader_charge_e": 2.69}, "O": {"coordination": 3.2, "bond_A": 2.133, "bader_charge_e": -1.35}}, "mean_anion_shifts_from_fluorite_A": {"tetragonal_along_a": 0.307, "polar_along_c": -0.108, "antipolar_along_c": -0.091}}, "gap_eV": {"r²SCAN+rVV10": 3.38, "HSE06": 4.13}}}, "with the layers changing roles": {"motion": "The spacer layers turn polar as the polar ones turn into spacers. Halfway is the Pbcn structure, or the tetragonal one where the antipolar shift vanishes.", "barrier_meV_per_formula_unit": {"r²SCAN+rVV10": 99.3, "r²SCAN": 73.6, "PBEsol": 97.5, "HSE06": 60.2}, "HSE06_along_the_band": {"about": "The r²SCAN+rVV10 top is image 8, where the start is 0. HSE06 was run on each inner image whose r²SCAN+rVV10 energy over the start is positive and exceeds 80% of HSE06's at that top, and its highest counts as its top. Its own path wasn't relaxed.", "energy_by_image_meV_per_formula_unit": {"2": 29.5, "3": 44.6, "4": 44.8, "5": 34.7, "6": 38.8, "7": 46.4, "8": 56.4, "9": 60.2, "10": 46.8}}, "another_way": "In r²SCAN+rVV10 this band keeps an antipolar shift halfway, as the Pbcn structure does. A second band to the same state, begun by the tetragonal structure, has a barrier of 63.6 meV per formula unit. So this route's other values aren't for the lowest way to that state.", "polarisation_uC_per_cm2": {"r²SCAN+rVV10": 50.2, "r²SCAN": 47.7, "PBEsol": 50.3, "LDA": 52.6}, "steepest_slope_as_a_field_there_and_back_MV_per_cm": {"r²SCAN+rVV10": [15.7, 13.4], "r²SCAN": [12.2, 10.8], "PBEsol": [15.5, 13.2]}, "reversed_state's_energy_meV_per_formula_unit": {"r²SCAN+rVV10": 25.1, "r²SCAN": 23.1, "PBEsol": 23.7, "LDA": 26.1}, "no_field": "In LDA the band takes another way, or is too irregular for one.", "antipolar_shift_near_halfway_A": {"r²SCAN+rVV10": 0.32, "r²SCAN": 0.36, "PBEsol": 0.32, "LDA": 0.02}, "r²SCAN+rVV10": {"anions'_mean_travel_against_the_cations_A": 0.548, "effective_charge_of_an_anion_over_that_travel_e": -1.96, "images": {"charge_switched_uC_per_cm2": [0.0, 10.2, 21.0, 31.1, 39.9, 47.6, 49.6, 52.5, 58.4, 67.8, 78.4, 90.0, 100.4], "energy_meV_per_formula_unit": [0.0, 48.3, 76.5, 90.9, 93.6, 94.3, 96.8, 99.3, 91.8, 66.6, 36.5, 25.1], "largest_force_left_eV_per_A": 0.03}}, "top": {"r²SCAN+rVV10": {"a_b_c_A": [5.518, 5.035, 5.148], "volume_per_cation_site_A3": 35.75, "by_element": {"Pb": {"coordination": 5.5, "bond_A": 2.403, "bader_charge_e": 1.38}, "Hf": {"coordination": 5.7, "bond_A": 2.08, "bader_charge_e": 2.73}, "Zr": {"coordination": 5.6, "bond_A": 2.096, "bader_charge_e": 2.69}, "O": {"coordination": 2.8, "bond_A": 2.091, "bader_charge_e": -1.36}}, "mean_anion_shifts_from_fluorite_A": {"tetragonal_along_a": 0.47, "polar_along_c": -0.038, "antipolar_along_c": 0.299}}, "gap_eV": {"r²SCAN+rVV10": 3.71, "HSE06": 4.46}}}, "across the cation planes": {"motion": "The threefold oxygens go on through a plane of cations, by the Pbcm structure. That moves charge the opposite way to the other two routes.", "barrier_meV_per_formula_unit": {"r²SCAN+rVV10": 140.9, "r²SCAN": 153.9, "PBEsol": 144.6, "LDA": 140.8, "HSE06": 172.5}, "polarisation_uC_per_cm2": {"r²SCAN+rVV10": 65.4, "r²SCAN": 66.8, "PBEsol": 65.3, "LDA": 65.1}, "steepest_slope_as_a_field_there_and_back_MV_per_cm": {"r²SCAN+rVV10": [14.9, 14.8], "r²SCAN": [15.8, 15.7], "PBEsol": [15.4, 15.4], "LDA": [15.5, 15.4]}, "reversed_state's_energy_meV_per_formula_unit": {"r²SCAN+rVV10": 1.1, "r²SCAN": 1.1, "PBEsol": 0.8, "LDA": 0.8}, "r²SCAN+rVV10": {"anions'_mean_travel_against_the_cations_A": 0.68, "effective_charge_of_an_anion_over_that_travel_e": -2.06, "images": {"charge_switched_uC_per_cm2": [0.0, 8.4, 19.9, 34.0, 49.4, 65.4, 81.3, 96.7, 110.9, 122.4, 130.8], "energy_meV_per_formula_unit": [0.0, 9.2, 39.1, 83.2, 124.0, 140.7, 124.3, 83.8, 40.0, 10.3, 1.1], "largest_force_left_eV_per_A": 0.05}}, "top": {"r²SCAN+rVV10": {"a_b_c_A": [5.293, 4.982, 4.986], "volume_per_cation_site_A3": 32.87, "by_element": {"Pb": {"coordination": 5.5, "bond_A": 2.401, "bader_charge_e": 1.35}, "Hf": {"coordination": 6.1, "bond_A": 2.109, "bader_charge_e": 2.71}, "Zr": {"coordination": 6.0, "bond_A": 2.124, "bader_charge_e": 2.67}, "O": {"coordination": 3.0, "bond_A": 2.107, "bader_charge_e": -1.35}}, "mean_anion_shifts_from_fluorite_A": {"tetragonal_along_a": 0.365, "polar_along_c": 0.613, "antipolar_along_c": 0.613}}, "gap_eV": {"r²SCAN+rVV10": 3.52, "HSE06": 4.28}}}}, "easiest_uniform_route": {"r²SCAN+rVV10": "by the tetragonal structure or with the layers changing roles (within 2 meV)", "note": "r²SCAN+rVV10 counts the second band with the layers changing roles. The other methods have only the first bands."}, "lowest_free_path_found": {"search": "PET-MAD relaxed 14 paths, towards 3 reversed states. The one that was kept, by its r²SCAN+rVV10 top, began as the route with the layers changing roles, taken as a moving front. It has 1 high summit in PET-MAD, of which r²SCAN+rVV10 refined 1. No path began from the second, lower band with the layers changing roles, which might have led to a lower one.", "barrier_meV_per_formula_unit": {"r²SCAN+rVV10": 48.0, "r²SCAN": 47.3, "PBEsol": 44.3, "LDA": 40.0, "HSE06": 45.1}, "r²SCAN+rVV10": {"barrier_eV_per_cell": 1.54, "barrier_over_the_lowest_uniform_one": 0.76, "rows_of_oxygen_at_the_top": {"under a fifth of the way": 8, "on their way": 5, "over four fifths of the way": 3}}, "top": {"r²SCAN+rVV10": {"a_b_c_A": [5.214, 5.082, 5.085], "volume_per_cation_site_A3": 33.69, "by_element": {"Pb": {"coordination": 6.1, "bond_A": 2.425, "bader_charge_e": 1.38}, "Hf": {"coordination": 6.4, "bond_A": 2.124, "bader_charge_e": 2.73}, "Zr": {"coordination": 6.5, "bond_A": 2.145, "bader_charge_e": 2.69}, "O": {"coordination": 3.2, "bond_A": 2.138, "bader_charge_e": -1.36}}, "mean_anion_shifts_from_fluorite_A": {"tetragonal_along_a": 0.289, "polar_along_c": 0.091, "antipolar_along_c": 0.068}}, "gap_eV": {"r²SCAN+rVV10": 3.63, "HSE06": 4.41}}}, "changes": {"from": "Hf0.5Zr0.5O2, stress-free", "the barrier to uniform reversal by the tetragonal structure, in meV per formula unit": {"r²SCAN+rVV10": 0.7, "r²SCAN": 3.0, "PBEsol": 3.0, "LDA": 0.2, "HSE06": -0.9, "methods_agree_on_the_sign": "too close to tell"}, "the barrier to uniform reversal with the layers changing roles, in meV per formula unit": {"r²SCAN+rVV10": 1.0, "r²SCAN": 3.5, "PBEsol": 0.2, "HSE06": 5.9, "methods_agree_on_the_sign": "too close to tell among these, but there is no value in LDA"}, "the barrier to uniform reversal across the cation planes, in meV per formula unit": {"r²SCAN+rVV10": -7.3, "r²SCAN": -7.9, "PBEsol": -7.8, "LDA": -7.5, "HSE06": -9.0, "methods_agree_on_the_sign": "yes"}, "the barrier on the lowest free path found, in meV per formula unit": {"methods_agree_on_the_sign": "yes", "note": "The two paths lead to different reversed states, by different routes, which the methods can rank differently."}, "the polarisation that reverses by the tetragonal structure, in μC/cm²": {"r²SCAN+rVV10": -5.4, "r²SCAN": -5.5, "PBEsol": -5.4, "LDA": -5.5, "methods_agree_on_the_sign": "yes"}, "the polarisation that reverses across the cation planes, in μC/cm²": {"r²SCAN+rVV10": -1.9, "r²SCAN": -1.7, "PBEsol": -1.7, "LDA": -1.6, "methods_agree_on_the_sign": "yes"}}, "r²SCAN+rVV10_structure_at_the_top_by_the_tetragonal_structure": {"cell_A": [[10.472, 0.0, 0.0], [0.0, 10.163, 0.0], [0.0, 0.0, 10.171]], "fractional_positions": {"Pb": "0.9781 0.9788 0.9985", "Hf": "0.9963 0.0070 0.5300; 0.0094 0.2502 0.7776; 0.9926 0.4962 0.5166; 0.0023 0.7522 0.2766; 0.2406 0.2487 0.5245; 0.2451 0.7527 0.5244; 0.5043 0.2444 0.2793; 0.5091 0.2548 0.7777; 0.4912 0.5079 0.0325; 0.4891 0.5021 0.5243; 0.5084 0.7435 0.2857; 0.7461 0.0189 0.7673; 0.7377 0.2433 0.0286; 0.7456 0.2514 0.5218; 0.7376 0.7410 0.0369", "Zr": "0.0044 0.2377 0.2661; 0.9928 0.5070 0.0272; 0.0203 0.7358 0.7639; 0.2512 0.0024 0.2708; 0.2632 0.0107 0.7789; 0.2418 0.2477 0.0257; 0.2529 0.5056 0.2776; 0.2648 0.5081 0.7817; 0.2417 0.7482 0.0309; 0.4961 0.0056 0.0305; 0.4902 0.0050 0.5262; 0.5133 0.7497 0.7762; 0.7545 0.0003 0.2781; 0.7570 0.4998 0.2775; 0.7608 0.5077 0.7762; 0.7556 0.7547 0.5312", "O": "0.1479 0.1266 0.1525; 0.0999 0.1152 0.3964; 0.1474 0.1133 0.6426; 0.1130 0.1230 0.8915; 0.0824 0.3607 0.1230; 0.1588 0.3623 0.3773; 0.0819 0.3540 0.6200; 0.1675 0.3614 0.8712; 0.1406 0.6175 0.1505; 0.1012 0.6198 0.4006; 0.1519 0.6200 0.6515; 0.1123 0.6162 0.9009; 0.0975 0.8623 0.1402; 0.1606 0.8609 0.3792; 0.0927 0.8588 0.6220; 0.1683 0.8575 0.8705; 0.3951 0.1409 0.1469; 0.3507 0.1337 0.3968; 0.3967 0.1413 0.6474; 0.3598 0.1425 0.8971; 0.3315 0.4017 0.1220; 0.4097 0.3891 0.3778; 0.3329 0.3949 0.6250; 0.4194 0.4001 0.8770; 0.3933 0.6425 0.1505; 0.3533 0.6334 0.3989; 0.4041 0.6386 0.6471; 0.3610 0.6424 0.8994; 0.3379 0.8996 0.1201; 0.4086 0.8865 0.3812; 0.3423 0.8913 0.6295; 0.4265 0.8999 0.8737; 0.6413 0.1129 0.1503; 0.6021 0.1172 0.3990; 0.6429 0.1349 0.6474; 0.6035 0.1242 0.8980; 0.5814 0.3578 0.1304; 0.6572 0.3604 0.3813; 0.5884 0.3774 0.6373; 0.6675 0.3680 0.8832; 0.6382 0.6120 0.1568; 0.6045 0.6168 0.4073; 0.6560 0.6373 0.6591; 0.6081 0.6258 0.9080; 0.5860 0.8580 0.1366; 0.6571 0.8627 0.3910; 0.6013 0.8853 0.6463; 0.6907 0.8784 0.8977; 0.8850 0.1291 0.1458; 0.8519 0.1293 0.4002; 0.8951 0.1352 0.6456; 0.8469 0.1557 0.8821; 0.8324 0.3907 0.1192; 0.9089 0.3840 0.3721; 0.8328 0.3963 0.6195; 0.9230 0.4099 0.8628; 0.8923 0.6269 0.1533; 0.8513 0.6295 0.4015; 0.9053 0.6283 0.6445; 0.8622 0.6586 0.8976; 0.8372 0.8647 0.1562; 0.9069 0.8817 0.3983; 0.8541 0.8844 0.6601"}}, "notes_on_the_results": {"doubts": ["In LDA the band with the layers changing roles settled on another way than in r²SCAN+rVV10, so its top (58.8 meV per formula unit) isn't counted as this route's barrier.", "The free path's top lies at 2.57 eV a cell in PET-MAD and 1.53 in r²SCAN+rVV10, where an atom has moved 0.59 Å from the path. So the search is a poor guide here, and it wasn't tested that this saddle still joins the two states."]}, "run_times": ["tighter r²SCAN+rVV10 relaxations of the phases in our DFT code, 5 runs (95 atoms): 69 to 548 s each on 8 vCPUs (AMD EPYC, Intel Xeon).", "one route's r²SCAN+rVV10 relaxations and elastic bands in our DFT code, with starts and steps from PET-MAD, 4 runs (95 atoms): 827 to 1,343 s each on 8 vCPUs (AMD EPYC).", "a search for paths with PET-MAD, and its r²SCAN+rVV10 saddles in our DFT code, 2 runs (95 atoms): 1,294 to 1,833 s each on 16 vCPUs (AMD EPYC).", "r²SCAN+rVV10 single points in our DFT code, with a search for lower electronic states and Bader charges (95 atoms): 1,307 s on 16 vCPUs (Intel Xeon).", "the phases, bands and saddle relaxed again in r²SCAN, in our DFT code, with steps from PET-MAD (95 atoms): 3,103 s on 8 vCPUs (AMD EPYC).", "tighter r²SCAN relaxations of the phases in our DFT code (95 atoms): 430 s on 8 vCPUs (Intel Xeon).", "r²SCAN single points in our DFT code, with a search for lower electronic states (95 atoms): 499 s on 16 vCPUs (AMD EPYC).", "the phases, bands and saddle relaxed again in PBEsol, in our DFT code, with steps from PET-MAD (95 atoms): 2,505 s on 8 vCPUs (AMD EPYC).", "tighter PBEsol relaxations of the phases in our DFT code (95 atoms): 290 s on 8 vCPUs (Intel Xeon).", "PBEsol single points in our DFT code, with a search for lower electronic states (95 atoms): 172 s on 16 vCPUs (AMD EPYC).", "the phases, bands and saddle relaxed again in LDA, in our DFT code, with steps from PET-MAD (95 atoms): 3,914 s on 8 vCPUs (AMD EPYC).", "tighter LDA relaxations of the phases in our DFT code (95 atoms): 164 s on 8 vCPUs (AMD EPYC).", "LDA single points in our DFT code, with a search for lower electronic states (95 atoms): 276 s on 16 vCPUs (AMD EPYC).", "HSE06 single points in our DFT code, with a search for lower electronic states (95 atoms): 99 s on one H200.", "r²SCAN+rVV10 single points in our DFT code, with a search for lower electronic states and Berry phases (95 atoms): 1,538 s on 16 vCPUs (AMD EPYC).", "r²SCAN single points in our DFT code, with a search for lower electronic states and Berry phases (95 atoms): 1,553 s on 16 vCPUs (AMD EPYC).", "PBEsol single points in our DFT code, with a search for lower electronic states and Berry phases (95 atoms): 477 s on 16 vCPUs (AMD EPYC).", "LDA single points in our DFT code, with a search for lower electronic states and Berry phases (95 atoms): 426 s on 16 vCPUs (AMD EPYC).", "r²SCAN+rVV10 single points in our DFT code, with a search for lower electronic states (95 atoms): 208 s on 16 vCPUs (AMD EPYC).", "HSE06 single points in our DFT code, with a search for lower electronic states (95 atoms): 88 s on one H100."]}